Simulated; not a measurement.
{"formula": "Pd2Al3", "space_group": "I4/mmm", "property": "plasma frequency and Fermi velocity", "method": {"name": "r²SCAN", "program": "The DFT code and BoltzTraP2 26.3.1", "known_error": "In our tests on 28 metals, its plasma frequencies missed the measured ones by 13% in the median and were mostly too high, most of all in the magnets Fe and FeSn, at 1.7 and 2.6 times the measured."}, "notes": ["BoltzTraP2 interpolated the bands from 244 irreducible k-points. The sums over the Fermi surface are at 300 K, without spin–orbit coupling. The plasma frequency is Drude's, unscreened. All electrons are taken to have one mean free path λ, which isn't calculated. Correlations that make electrons heavier are left out."], "values": {"plasma_frequency_eV": 6.12, "rms_fermi_velocity_1e5_m_per_s": 9.47, "resistivity_times_mean_free_path_1e-16_ohm_m2": 13.1, "lowest_plasma_frequency_eV": 5.12, "highest_plasma_frequency_eV": 6.56, "resistivity_times_mean_free_path_along_best_axis_1e-16_ohm_m2": 11.9, "resistivity_times_mean_free_path_along_worst_axis_1e-16_ohm_m2": 16.4}, "structure": {"cell": {"a": 3.192, "c": 14.273}, "sites": [["Pd", "4e", 0, 0, 0.3934], ["Al", "2a", 0, 0, 0], ["Al", "4e", 0, 0, 0.195]], "relaxed_in": "r²SCAN", "starting_structure": "a calculated one from the Alexandria database"}, "ground_state": {"method": "r²SCAN", "program": "dft", "energy_above_hull_meV_per_atom": 82, "magnetic_order": "none"}, "notes_on_the_results": {"notes": ["The plasma frequency is 6.56 eV in the ab plane and 5.12 along c, with a root mean square of 6.12. On their own k-mesh, these sums have 0.23 states per eV and atom at the Fermi level.", "The resistivity times λ is 11.9 × 10⁻¹⁶ Ω m² in the ab plane and 16.4 along c, with a harmonic mean of 13.1.", "The remaining notes are on the crystal's structure and ground state.", "The crystal lies 82 meV per atom above another structure of this formula, one from the Materials Project in space group P-3m1."]}, "run_times": {"this_property": ["r²SCAN single point with band energies, 3 runs (5 atoms, 576 k-points): from 7 s (bands at 108 k-points) to 18 s (bands at 320 k-points) on 4 vCPUs (Intel Xeon), summing to 33 s.", "BoltzTraP2, band interpolation and Boltzmann transport, 2 runs (5 atoms, 3 bands): 8 s (108 irreducible k-points) and 8 s (244 irreducible k-points) on 4 vCPUs (AMD EPYC).", "Together these used 3.3 vCPU-minutes."]}}